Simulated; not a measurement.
{"material": "amorphous Sr₀.₆Ti₀.₄O₁.₄ on GaN", "family": "amorphous insulators on GaN and silicon carbide", "design": {"channel": "GaN", "host": "Sr", "guest": "Ti", "share": 0.4, "nitrogen": 0}, "what": "one periodic stack of amorphous Sr₀.₆Ti₀.₄O₁.₄ and GaN(0001), with two interfaces", "formula": "Ga120Sr27Ti18H18N120O72", "method": "Quenched from the melt with the learned potential PET-MAD, and partly relaxed in r²SCAN with the channel's inner planes held. The barriers use this stack's line-up, HSE06 edges for the channel, and dielectric-dependent PBE0 edges for the vibrating glass. The channel is two mirrored halves, whose backs are capped with hydrogen and face each other across a gap.", "check_against_measurements": {"summary": "Barriers for holes were compared with 18 photoemission values from three groups, mostly of simple oxides on GaN. A change of insulator within one group's values was 0.63 eV off, against 1.03 eV for predicting no change, but among the metal oxides alone it was hardly better than predicting no change. Barriers for electrons failed the same check (1.6 eV off, no better than no change), and oxynitrides, the interface's own dipole and the other properties are unchecked.", "properties": {"barrier for holes": {"bar": "missed, with an error in a change of 0.63 eV, where 0.5 was allowed and predicting no change gives 1.03", "least_change_taken_as_resolved": "0.65 eV"}}, "failed": {"barrier for electrons": "an error in a change of 1.63 eV, against a bar of 0.50 and 1.60 for predicting no change"}}, "known_limit": "Against 12 measured cases on GaN and SiC, ten of this method's conduction edges were within about 0.8 eV, as often high as low. MgO's was about 3 eV too low, and that of an oxide of Al and Ti 1.5 eV too high. So a change in the barrier for electrons between insulators was no better than predicting none.", "caveats": ["By our own rule, a cell is partly crystallised if its cations' strongest Bragg peak is over half a perfect crystal's. Glassy ones have 0.15 to 0.4 of it, and some lie between.", "The hybrid's gaps of these glasses can miss those of real films by about 2 eV either way. Silica's is 9.9 eV against a measured 8.9 (Afanas'ev and Stesmans, 2000), and MgO's barriers on GaN are 2.3 eV for holes and 0.1 for electrons, against a measured 1.2 and 2.8 (Supardan and colleagues, 2019)."], "quench_ps": 13.8, "partly_crystallised": false, "strongest_bragg_peak_of_the_cations": 0.257, "barriers_ev": {"electrons": 1.936, "holes": 0.745}, "r2scan_gap_at_one_k_point_ev": 1.233, "largest_force_left_ev_angstrom": 0.371, "structure_from_learned_potential": {"lattice_angstrom": [[9.567, 5.524, 0.0], [-9.567, 5.524, 0.0], [0.0, 0.0, 49.324]], "sites_fractional": [["Ga", 0.9962, 0.4995, 0.5599], ["Ga", 0.1605, 0.8346, 0.5686], ["Ga", 0.9929, 0.9921, 0.572], ["Ga", 0.1672, 0.3343, 0.5622], ["Ga", 0.3162, 0.6562, 0.5722], ["Ga", 0.3301, 0.1738, 0.5697], ["Ga", 0.5041, 0.5083, 0.5747], ["Ga", 0.6605, 0.8358, 0.5727], ["Ga", 0.4944, 0.9968, 0.5617], ["Ga", 0.6661, 0.3289, 0.5711], ["Ga", 0.8342, 0.6636, 0.5708], ["Ga", 0.8412, 0.1671, 0.5699], ["N", 0.1623, 0.6693, 0.5548], ["N", 0.3299, 0.0045, 0.556], ["N", 0.1591, 0.163, 0.5558], ["N", 0.3356, 0.5015, 0.5567], ["N", 0.4869, 0.824, 0.557], ["N", 0.5006, 0.3379, 0.558], ["N", 0.6671, 0.6703, 0.5581], ["N", 0.8298, 0.9963, 0.5567], ["N", 0.6676, 0.1616, 0.5559], ["N", 0.8264, 0.4935, 0.5548], ["N", 0.9961, 0.8317, 0.5554], ["N", 0.0012, 0.335, 0.5537], ["Ga", 0.169, 0.6694, 0.5153], ["Ga", 0.3313, 0.0009, 0.5156], ["Ga", 0.1649, 0.1636, 0.5159], ["Ga", 0.3368, 0.5022, 0.5165], ["Ga", 0.4996, 0.8302, 0.5165], ["Ga", 0.5003, 0.3353, 0.5178], ["Ga", 0.6667, 0.6673, 0.5182], ["Ga", 0.8328, 0.9982, 0.5174], ["Ga", 0.6689, 0.1682, 0.516], ["Ga", 0.8298, 0.4999, 0.5153], ["Ga", 0.9984, 0.833, 0.5166], ["Ga", 0.999, 0.3315, 0.514], ["N", 0.0, 0.5, 0.5032], ["N", 0.1667, 0.8333, 0.5032], ["N", 0.0, 0.0, 0.5032], ["N", 0.1667, 0.3333, 0.5032], ["N", 0.3333, 0.6667, 0.5032], ["N", 0.3333, 0.1667, 0.5032], ["N", 0.5, 0.5, 0.5032], ["N", 0.6667, 0.8333, 0.5032], ["N", 0.5, 0.0, 0.5032], ["N", 0.6667, 0.3333, 0.5032], ["N", 0.8333, 0.6667, 0.5032], ["N", 0.8333, 0.1667, 0.5032], ["Ga", 0.0, 0.5, 0.4635], ["Ga", 0.1667, 0.8333, 0.4635], ["Ga", 0.0, 0.0, 0.4635], ["Ga", 0.1667, 0.3333, 0.4635], ["Ga", 0.3333, 0.6667, 0.4635], ["Ga", 0.3333, 0.1667, 0.4635], ["Ga", 0.5, 0.5, 0.4635], ["Ga", 0.6667, 0.8333, 0.4635], ["Ga", 0.5, 0.0, 0.4635], ["Ga", 0.6667, 0.3333, 0.4635], ["Ga", 0.8333, 0.6667, 0.4635], ["Ga", 0.8333, 0.1667, 0.4635], ["N", 0.1667, 0.6667, 0.4506], ["N", 0.3333, 1.0, 0.4506], ["N", 0.1667, 0.1667, 0.4506], ["N", 0.3333, 0.5, 0.4506], ["N", 0.5, 0.8333, 0.4506], ["N", 0.5, 0.3333, 0.4506], ["N", 0.6667, 0.6667, 0.4506], ["N", 0.8333, 1.0, 0.4506], ["N", 0.6667, 0.1667, 0.4506], ["N", 0.8333, 0.5, 0.4506], ["N", 0.0, 0.8333, 0.4506], ["N", 1.0, 0.3333, 0.4506], ["Ga", 0.1667, 0.6667, 0.4109], ["Ga", 0.3333, 1.0, 0.4109], ["Ga", 0.1667, 0.1667, 0.4109], ["Ga", 0.3333, 0.5, 0.4109], ["Ga", 0.5, 0.8333, 0.4109], ["Ga", 0.5, 0.3333, 0.4109], ["Ga", 0.6667, 0.6667, 0.4109], ["Ga", 0.8333, 1.0, 0.4109], ["Ga", 0.6667, 0.1667, 0.4109], ["Ga", 0.8333, 0.5, 0.4109], ["Ga", 0.0, 0.8333, 0.4109], ["Ga", 1.0, 0.3333, 0.4109], ["N", 0.0, 0.5, 0.3979], ["N", 0.1667, 0.8333, 0.3979], ["N", 0.0, 0.0, 0.3979], ["N", 0.1667, 0.3333, 0.3979], ["N", 0.3333, 0.6667, 0.3979], ["N", 0.3333, 0.1667, 0.3979], ["N", 0.5, 0.5, 0.3979], ["N", 0.6667, 0.8333, 0.3979], ["N", 0.5, 0.0, 0.3979], ["N", 0.6667, 0.3333, 0.3979], ["N", 0.8333, 0.6667, 0.3979], ["N", 0.8333, 0.1667, 0.3979], ["Ga", 0.0, 0.5, 0.3582], ["Ga", 0.1667, 0.8333, 0.3582], ["Ga", 0.0, 0.0, 0.3582], ["Ga", 0.1667, 0.3333, 0.3582], ["Ga", 0.3333, 0.6667, 0.3582], ["Ga", 0.3333, 0.1667, 0.3582], ["Ga", 0.5, 0.5, 0.3582], ["Ga", 0.6667, 0.8333, 0.3582], ["Ga", 0.5, 0.0, 0.3582], ["Ga", 0.6667, 0.3333, 0.3582], ["Ga", 0.8333, 0.6667, 0.3582], ["Ga", 0.8333, 0.1667, 0.3582], ["N", 0.1667, 0.6667, 0.3452], ["N", 0.3333, 1.0, 0.3452], ["N", 0.1667, 0.1667, 0.3452], ["N", 0.3333, 0.5, 0.3452], ["N", 0.5, 0.8333, 0.3452], ["N", 0.5, 0.3333, 0.3452], ["N", 0.6667, 0.6667, 0.3452], ["N", 0.8333, 1.0, 0.3452], ["N", 0.6667, 0.1667, 0.3452], ["N", 0.8333, 0.5, 0.3452], ["N", 0.0, 0.8333, 0.3452], ["N", 1.0, 0.3333, 0.3452], ["H", 0.3333, 1.0, 0.3246], ["H", 0.1667, 0.1667, 0.3246], ["H", 0.3333, 0.5, 0.3246], ["H", 0.5, 0.8333, 0.3246], ["H", 0.6667, 0.6667, 0.3246], ["H", 0.6667, 0.1667, 0.3246], ["H", 0.8333, 0.5, 0.3246], ["H", 0.0, 0.8333, 0.3246], ["H", 1.0, 0.3333, 0.3246], ["Ga", 0.0033, 0.5058, 0.9978], ["Ga", 0.1701, 0.8514, 0.0021], ["Ga", 0.0211, 0.0031, 0.0025], ["Ga", 0.161, 0.3277, 0.9985], ["Ga", 0.3374, 0.6785, 0.0012], ["Ga", 0.3239, 0.1551, 0.0025], ["Ga", 0.498, 0.5028, 0.9965], ["Ga", 0.6701, 0.8346, 0.0003], ["Ga", 0.5143, 0.0064, 0.9998], ["Ga", 0.6734, 0.3375, 0.9952], ["Ga", 0.8267, 0.6676, 0.0002], ["Ga", 0.838, 0.1688, 0.0084], ["N", 0.1676, 0.6772, 0.012], ["N", 0.3483, 0.0029, 0.0142], ["N", 0.1714, 0.1749, 0.0158], ["N", 0.3293, 0.5019, 0.0106], ["N", 0.5079, 0.8394, 0.0142], ["N", 0.4979, 0.3313, 0.0092], ["N", 0.6598, 0.6644, 0.0136], ["N", 0.8447, 0.0018, 0.0118], ["N", 0.6731, 0.1742, 0.0137], ["N", 0.8343, 0.503, 0.0117], ["N", 0.9943, 0.8279, 0.0149], ["N", 0.003, 0.3391, 0.0136], ["Ga", 0.1662, 0.6676, 0.0522], ["Ga", 0.3356, 0.0, 0.0535], ["Ga", 0.1674, 0.1685, 0.0542], ["Ga", 0.3336, 0.4999, 0.0514], ["Ga", 0.5009, 0.8342, 0.053], ["Ga", 0.5009, 0.3343, 0.051], ["Ga", 0.6653, 0.6655, 0.0526], ["Ga", 0.8342, 0.9978, 0.0533], ["Ga", 0.665, 0.1681, 0.0533], ["Ga", 0.8334, 0.4999, 0.0514], ["Ga", 0.9986, 0.8313, 0.0537], ["Ga", 0.0032, 0.3368, 0.0534], ["N", 0.0, 0.5, 0.0656], ["N", 0.1667, 0.8333, 0.0656], ["N", 0.0, 0.0, 0.0656], ["N", 0.1667, 0.3333, 0.0656], ["N", 0.3333, 0.6667, 0.0656], ["N", 0.3333, 0.1667, 0.0656], ["N", 0.5, 0.5, 0.0656], ["N", 0.6667, 0.8333, 0.0656], ["N", 0.5, 0.0, 0.0656], ["N", 0.6667, 0.3333, 0.0656], ["N", 0.8333, 0.6667, 0.0656], ["N", 0.8333, 0.1667, 0.0656], ["Ga", 0.0, 0.5, 0.1053], ["Ga", 0.1667, 0.8333, 0.1053], ["Ga", 0.0, 0.0, 0.1053], ["Ga", 0.1667, 0.3333, 0.1053], ["Ga", 0.3333, 0.6667, 0.1053], ["Ga", 0.3333, 0.1667, 0.1053], ["Ga", 0.5, 0.5, 0.1053], ["Ga", 0.6667, 0.8333, 0.1053], ["Ga", 0.5, 0.0, 0.1053], ["Ga", 0.6667, 0.3333, 0.1053], ["Ga", 0.8333, 0.6667, 0.1053], ["Ga", 0.8333, 0.1667, 0.1053], ["N", 0.1667, 0.6667, 0.1183], ["N", 0.3333, 1.0, 0.1183], ["N", 0.1667, 0.1667, 0.1183], ["N", 0.3333, 0.5, 0.1183], ["N", 0.5, 0.8333, 0.1183], ["N", 0.5, 0.3333, 0.1183], ["N", 0.6667, 0.6667, 0.1183], ["N", 0.8333, 1.0, 0.1183], ["N", 0.6667, 0.1667, 0.1183], ["N", 0.8333, 0.5, 0.1183], ["N", 0.0, 0.8333, 0.1183], ["N", 1.0, 0.3333, 0.1183], ["Ga", 0.1667, 0.6667, 0.158], ["Ga", 0.3333, 1.0, 0.158], ["Ga", 0.1667, 0.1667, 0.158], ["Ga", 0.3333, 0.5, 0.158], ["Ga", 0.5, 0.8333, 0.158], ["Ga", 0.5, 0.3333, 0.158], ["Ga", 0.6667, 0.6667, 0.158], ["Ga", 0.8333, 1.0, 0.158], ["Ga", 0.6667, 0.1667, 0.158], ["Ga", 0.8333, 0.5, 0.158], ["Ga", 0.0, 0.8333, 0.158], ["Ga", 1.0, 0.3333, 0.158], ["N", 0.0, 0.5, 0.1709], ["N", 0.1667, 0.8333, 0.1709], ["N", 0.0, 0.0, 0.1709], ["N", 0.1667, 0.3333, 0.1709], ["N", 0.3333, 0.6667, 0.1709], ["N", 0.3333, 0.1667, 0.1709], ["N", 0.5, 0.5, 0.1709], ["N", 0.6667, 0.8333, 0.1709], ["N", 0.5, 0.0, 0.1709], ["N", 0.6667, 0.3333, 0.1709], ["N", 0.8333, 0.6667, 0.1709], ["N", 0.8333, 0.1667, 0.1709], ["Ga", 0.0, 0.5, 0.2106], ["Ga", 0.1667, 0.8333, 0.2106], ["Ga", 0.0, 0.0, 0.2106], ["Ga", 0.1667, 0.3333, 0.2106], ["Ga", 0.3333, 0.6667, 0.2106], ["Ga", 0.3333, 0.1667, 0.2106], ["Ga", 0.5, 0.5, 0.2106], ["Ga", 0.6667, 0.8333, 0.2106], ["Ga", 0.5, 0.0, 0.2106], ["Ga", 0.6667, 0.3333, 0.2106], ["Ga", 0.8333, 0.6667, 0.2106], ["Ga", 0.8333, 0.1667, 0.2106], ["N", 0.1667, 0.6667, 0.2236], ["N", 0.3333, 1.0, 0.2236], ["N", 0.1667, 0.1667, 0.2236], ["N", 0.3333, 0.5, 0.2236], ["N", 0.5, 0.8333, 0.2236], ["N", 0.5, 0.3333, 0.2236], ["N", 0.6667, 0.6667, 0.2236], ["N", 0.8333, 1.0, 0.2236], ["N", 0.6667, 0.1667, 0.2236], ["N", 0.8333, 0.5, 0.2236], ["N", 0.0, 0.8333, 0.2236], ["N", 1.0, 0.3333, 0.2236], ["H", 0.3333, 1.0, 0.2443], ["H", 0.1667, 0.1667, 0.2443], ["H", 0.3333, 0.5, 0.2443], ["H", 0.5, 0.8333, 0.2443], ["H", 0.6667, 0.6667, 0.2443], ["H", 0.6667, 0.1667, 0.2443], ["H", 0.8333, 0.5, 0.2443], ["H", 0.0, 0.8333, 0.2443], ["H", 1.0, 0.3333, 0.2443], ["Sr", 0.0291, 0.1628, 0.6365], ["Ti", 0.0708, 0.6495, 0.6901], ["Ti", 0.329, 0.4858, 0.7594], ["O", 0.6635, 0.2313, 0.741], ["Sr", 0.527, 0.1598, 0.8243], ["O", 0.6749, 0.6496, 0.6824], ["Ti", 0.1872, 0.4218, 0.6986], ["Sr", 0.5401, 0.1998, 0.921], ["Sr", 0.7865, 0.108, 0.7597], ["Ti", 0.9047, 0.879, 0.7616], ["O", 0.9298, 0.2788, 0.8516], ["O", 0.9453, 0.1974, 0.798], ["O", 0.2946, 0.1759, 0.6064], ["O", 0.8219, 0.7858, 0.7291], ["O", 0.6237, 0.7432, 0.8395], ["O", 0.0726, 0.3527, 0.9066], ["Ti", 0.2362, 0.0056, 0.6249], ["O", 0.2881, 0.6252, 0.7667], ["O", 0.3728, 0.237, 0.8401], ["O", 0.1264, 0.2723, 0.9632], ["O", 0.1, 0.8543, 0.9147], ["O", 0.891, 0.2008, 0.6047], ["O", 0.1706, 0.8395, 0.6055], ["O", 0.2897, 0.384, 0.7898], ["Ti", 0.7535, 0.009, 0.6802], ["O", 0.6656, 0.0398, 0.8276], ["Sr", 0.4393, 0.4812, 0.8313], ["O", 0.2181, 0.3682, 0.7321], ["Ti", 0.2465, 0.1633, 0.8669], ["O", 0.7661, 0.8611, 0.7871], ["O", 0.27, 0.889, 0.8104], ["O", 0.3591, 0.5542, 0.6882], ["O", 0.507, 0.5318, 0.9589], ["Sr", 0.0416, 0.6136, 0.6255], ["Sr", 0.7635, 0.3268, 0.6951], ["O", 0.1467, 0.2696, 0.6801], ["Sr", 0.1571, 0.0964, 0.9348], ["O", 0.3075, 0.5937, 0.8313], ["Sr", 0.4295, 0.6792, 0.6389], ["O", 0.148, 0.9793, 0.8528], ["O", 0.6641, 0.8459, 0.9632], ["Sr", 0.9178, 0.8466, 0.8808], ["O", 0.0455, 0.6173, 0.8333], ["Sr", 0.3901, 0.9995, 0.6801], ["O", 0.5702, 0.8906, 0.671], ["O", 0.2504, 0.8104, 0.866], ["O", 0.0119, 0.0555, 0.7526], ["Sr", 0.1904, 0.7955, 0.7581], ["O", 0.8107, 0.6977, 0.9643], ["O", 0.0445, 0.7579, 0.7146], ["Sr", 0.1543, 0.5408, 0.8674], ["Sr", 0.4815, 0.4146, 0.7014], ["Sr", 0.5706, 0.7514, 0.7156], ["O", 0.3408, 0.0079, 0.731], ["Sr", 0.5923, 0.92, 0.8765], ["O", 0.1837, 0.0113, 0.6593], ["Sr", 0.6637, 0.4503, 0.7661], ["O", 0.2086, 0.7309, 0.6668], ["O", 0.2459, 0.605, 0.606], ["O", 0.1725, 0.6488, 0.9119], ["O", 0.4245, 0.9251, 0.9168], ["O", 0.9171, 0.7468, 0.8363], ["Sr", 0.5136, 0.327, 0.6322], ["O", 0.6388, 0.8557, 0.6089], ["Sr", 0.1968, 0.1304, 0.7925], ["Sr", 0.6578, 0.0909, 0.6247], ["O", 0.358, 0.7258, 0.9646], ["O", 0.5462, 0.7589, 0.9193], ["Sr", 0.4619, 0.8005, 0.8055], ["O", 0.6986, 0.3342, 0.9594], ["Ti", 0.2381, 0.8249, 0.9035], ["O", 0.3322, 0.1864, 0.8997], ["O", 0.7005, 0.5835, 0.8099], ["O", 0.5871, 0.1488, 0.8739], ["Ti", 0.5012, 0.8551, 0.9447], ["O", 0.7975, 0.3761, 0.9033], ["O", 0.5237, 0.9816, 0.7708], ["O", 0.56, 0.0253, 0.9633], ["O", 0.174, 0.2828, 0.8611], ["O", 0.4114, 0.0397, 0.6315], ["O", 0.8759, 0.4859, 0.7909], ["Ti", 0.8525, 0.548, 0.8224], ["O", 0.0013, 0.9747, 0.6083], ["Ti", 0.7726, 0.7784, 0.8204], ["O", 0.5343, 0.2615, 0.6787], ["Ti", 0.7676, 0.2768, 0.8731], ["O", 0.9041, 0.5953, 0.6729], ["Sr", 0.9114, 0.5964, 0.9325], ["O", 0.7495, 0.0057, 0.7166], ["O", 0.7551, 0.3892, 0.8435], ["Sr", 0.8747, 0.2667, 0.94], ["Ti", 0.0052, 0.2131, 0.8833], ["O", 0.6705, 0.2996, 0.6065], ["O", 0.8807, 0.9607, 0.6683], ["O", 0.4547, 0.208, 0.7788], ["O", 0.7293, 0.5025, 0.7196], ["Sr", 0.0975, 0.4574, 0.8031], ["Sr", 0.7925, 0.7767, 0.6321], ["O", 0.8578, 0.6388, 0.6059], ["Ti", 0.8175, 0.6606, 0.7022], ["O", 0.8073, 0.134, 0.8931], ["Sr", 0.2434, 0.5042, 0.9398], ["O", 0.8786, 0.9758, 0.8408], ["Ti", 0.1448, 0.8211, 0.8367], ["O", 0.5041, 0.5456, 0.7473], ["O", 0.806, 0.1764, 0.6652], ["O", 0.7438, 0.6729, 0.9132], ["O", 0.1719, 0.0017, 0.9784], ["O", 0.0233, 0.8466, 0.7797], ["O", 0.0532, 0.4807, 0.7023], ["Sr", 0.0682, 0.0312, 0.7015], ["O", 0.0295, 0.0761, 0.8965], ["Ti", 0.8535, 0.1161, 0.8281], ["Ti", 0.6585, 0.6878, 0.9421], ["Ti", 0.4906, 0.1062, 0.7535], ["O", 0.0241, 0.4939, 0.9619], ["O", 0.5068, 0.5279, 0.6114]]}, "structure_after_r2scan": {"lattice_angstrom": [[9.567, 5.524, 0.0], [-9.567, 5.524, 0.0], [0.0, 0.0, 49.324]], "sites_fractional": [["Ga", 0.0003, 0.5009, 0.5609], ["Ga", 0.1623, 0.8359, 0.5678], ["Ga", 0.9928, 0.9931, 0.572], ["Ga", 0.1663, 0.335, 0.564], ["Ga", 0.3152, 0.6554, 0.5702], ["Ga", 0.3365, 0.1743, 0.5708], ["Ga", 0.5036, 0.5099, 0.5732], ["Ga", 0.6624, 0.8381, 0.5711], ["Ga", 0.4975, 0.9966, 0.5635], ["Ga", 0.6686, 0.3294, 0.5709], ["Ga", 0.8337, 0.6635, 0.5714], ["Ga", 0.8459, 0.1691, 0.5703], ["N", 0.1628, 0.6714, 0.5538], ["N", 0.3337, 0.0052, 0.5561], ["N", 0.1644, 0.1653, 0.5573], ["N", 0.3347, 0.5, 0.556], ["N", 0.4871, 0.824, 0.5563], ["N", 0.5035, 0.3392, 0.5578], ["N", 0.6689, 0.6718, 0.5575], ["N", 0.8325, 0.9994, 0.556], ["N", 0.6702, 0.1617, 0.5564], ["N", 0.8301, 0.4956, 0.5553], ["N", 0.996, 0.8317, 0.5556], ["N", 0.0026, 0.3361, 0.5535], ["Ga", 0.1683, 0.6692, 0.5149], ["Ga", 0.3325, 0.0012, 0.516], ["Ga", 0.1656, 0.1643, 0.5168], ["Ga", 0.3358, 0.5011, 0.5164], ["Ga", 0.4992, 0.8309, 0.5164], ["Ga", 0.5006, 0.3353, 0.5179], ["Ga", 0.6672, 0.6676, 0.5179], ["Ga", 0.8332, 0.999, 0.5171], ["Ga", 0.6688, 0.1676, 0.5165], ["Ga", 0.8306, 0.5002, 0.5158], ["Ga", 0.998, 0.8328, 0.5168], ["Ga", 0.9994, 0.332, 0.5143], ["N", 0.0, 0.5, 0.5032], ["N", 0.1667, 0.8333, 0.5032], ["N", 0.0, 0.0, 0.5032], ["N", 0.1667, 0.3333, 0.5032], ["N", 0.3333, 0.6667, 0.5032], ["N", 0.3333, 0.1667, 0.5032], ["N", 0.5, 0.5, 0.5032], ["N", 0.6667, 0.8333, 0.5032], ["N", 0.5, 0.0, 0.5032], ["N", 0.6667, 0.3333, 0.5032], ["N", 0.8333, 0.6667, 0.5032], ["N", 0.8333, 0.1667, 0.5032], ["Ga", 0.0, 0.5, 0.4635], ["Ga", 0.1667, 0.8333, 0.4635], ["Ga", 0.0, 0.0, 0.4635], ["Ga", 0.1667, 0.3333, 0.4635], ["Ga", 0.3333, 0.6667, 0.4635], ["Ga", 0.3333, 0.1667, 0.4635], ["Ga", 0.5, 0.5, 0.4635], ["Ga", 0.6667, 0.8333, 0.4635], ["Ga", 0.5, 0.0, 0.4635], ["Ga", 0.6667, 0.3333, 0.4635], ["Ga", 0.8333, 0.6667, 0.4635], ["Ga", 0.8333, 0.1667, 0.4635], ["N", 0.1667, 0.6667, 0.4506], ["N", 0.3333, 1.0, 0.4506], ["N", 0.1667, 0.1667, 0.4506], ["N", 0.3333, 0.5, 0.4506], ["N", 0.5, 0.8333, 0.4506], ["N", 0.5, 0.3333, 0.4506], ["N", 0.6667, 0.6667, 0.4506], ["N", 0.8333, 1.0, 0.4506], ["N", 0.6667, 0.1667, 0.4506], ["N", 0.8333, 0.5, 0.4506], ["N", 0.0, 0.8333, 0.4506], ["N", 1.0, 0.3333, 0.4506], ["Ga", 0.1667, 0.6667, 0.4109], ["Ga", 0.3333, 1.0, 0.4109], ["Ga", 0.1667, 0.1667, 0.4109], ["Ga", 0.3333, 0.5, 0.4109], ["Ga", 0.5, 0.8333, 0.4109], ["Ga", 0.5, 0.3333, 0.4109], ["Ga", 0.6667, 0.6667, 0.4109], ["Ga", 0.8333, 1.0, 0.4109], ["Ga", 0.6667, 0.1667, 0.4109], ["Ga", 0.8333, 0.5, 0.4109], ["Ga", 0.0, 0.8333, 0.4109], ["Ga", 1.0, 0.3333, 0.4109], ["N", 0.0, 0.5, 0.3979], ["N", 0.1667, 0.8333, 0.3979], ["N", 0.0, 0.0, 0.3979], ["N", 0.1667, 0.3333, 0.3979], ["N", 0.3333, 0.6667, 0.3979], ["N", 0.3333, 0.1667, 0.3979], ["N", 0.5, 0.5, 0.3979], ["N", 0.6667, 0.8333, 0.3979], ["N", 0.5, 0.0, 0.3979], ["N", 0.6667, 0.3333, 0.3979], ["N", 0.8333, 0.6667, 0.3979], ["N", 0.8333, 0.1667, 0.3979], ["Ga", 0.0, 0.5, 0.3582], ["Ga", 0.1667, 0.8333, 0.3582], ["Ga", 0.0, 0.0, 0.3582], ["Ga", 0.1667, 0.3333, 0.3582], ["Ga", 0.3333, 0.6667, 0.3582], ["Ga", 0.3333, 0.1667, 0.3582], ["Ga", 0.5, 0.5, 0.3582], ["Ga", 0.6667, 0.8333, 0.3582], ["Ga", 0.5, 0.0, 0.3582], ["Ga", 0.6667, 0.3333, 0.3582], ["Ga", 0.8333, 0.6667, 0.3582], ["Ga", 0.8333, 0.1667, 0.3582], ["N", 0.1667, 0.6667, 0.3452], ["N", 0.3333, 1.0, 0.3452], ["N", 0.1667, 0.1667, 0.3452], ["N", 0.3333, 0.5, 0.3452], ["N", 0.5, 0.8333, 0.3452], ["N", 0.5, 0.3333, 0.3452], ["N", 0.6667, 0.6667, 0.3452], ["N", 0.8333, 1.0, 0.3452], ["N", 0.6667, 0.1667, 0.3452], ["N", 0.8333, 0.5, 0.3452], ["N", 0.0, 0.8333, 0.3452], ["N", 1.0, 0.3333, 0.3452], ["H", 0.3333, 1.0, 0.3246], ["H", 0.1667, 0.1667, 0.3246], ["H", 0.3333, 0.5, 0.3246], ["H", 0.5, 0.8333, 0.3246], ["H", 0.6667, 0.6667, 0.3246], ["H", 0.6667, 0.1667, 0.3246], ["H", 0.8333, 0.5, 0.3246], ["H", 0.0, 0.8333, 0.3246], ["H", 1.0, 0.3333, 0.3246], ["Ga", 0.0004, 0.5007, 0.9975], ["Ga", 0.1696, 0.8492, 0.0016], ["Ga", 0.0208, 0.0026, 0.0017], ["Ga", 0.1592, 0.3222, 0.9991], ["Ga", 0.3361, 0.6746, 0.0009], ["Ga", 0.3229, 0.1526, 0.0019], ["Ga", 0.4977, 0.5008, 0.9965], ["Ga", 0.6694, 0.8323, 0.9999], ["Ga", 0.5139, 0.0039, 0.9995], ["Ga", 0.671, 0.3348, 0.9946], ["Ga", 0.8268, 0.6665, 0.9994], ["Ga", 0.8383, 0.1677, 0.0081], ["N", 0.1661, 0.6742, 0.0116], ["N", 0.3478, 0.0007, 0.0141], ["N", 0.1713, 0.1706, 0.0162], ["N", 0.3286, 0.4988, 0.0108], ["N", 0.5066, 0.8363, 0.014], ["N", 0.4969, 0.3294, 0.0092], ["N", 0.6604, 0.663, 0.0133], ["N", 0.8435, 1.0, 0.0118], ["N", 0.6726, 0.1721, 0.0135], ["N", 0.8328, 0.5008, 0.0113], ["N", 0.9943, 0.8271, 0.0145], ["N", 0.003, 0.3371, 0.014], ["Ga", 0.1659, 0.6674, 0.0518], ["Ga", 0.3355, 0.9999, 0.0532], ["Ga", 0.1674, 0.1679, 0.0542], ["Ga", 0.3334, 0.4995, 0.0512], ["Ga", 0.5007, 0.8339, 0.0528], ["Ga", 0.5004, 0.3338, 0.0507], ["Ga", 0.6654, 0.6653, 0.0523], ["Ga", 0.8343, 0.9975, 0.053], ["Ga", 0.6648, 0.168, 0.053], ["Ga", 0.8331, 0.4998, 0.0511], ["Ga", 0.9983, 0.8312, 0.0534], ["Ga", 0.0029, 0.3366, 0.0534], ["N", 0.0, 0.5, 0.0656], ["N", 0.1667, 0.8333, 0.0656], ["N", 0.0, 0.0, 0.0656], ["N", 0.1667, 0.3333, 0.0656], ["N", 0.3333, 0.6667, 0.0656], ["N", 0.3333, 0.1667, 0.0656], ["N", 0.5, 0.5, 0.0656], ["N", 0.6667, 0.8333, 0.0656], ["N", 0.5, 0.0, 0.0656], ["N", 0.6667, 0.3333, 0.0656], ["N", 0.8333, 0.6667, 0.0656], ["N", 0.8333, 0.1667, 0.0656], ["Ga", 0.0, 0.5, 0.1053], ["Ga", 0.1667, 0.8333, 0.1053], ["Ga", 0.0, 0.0, 0.1053], ["Ga", 0.1667, 0.3333, 0.1053], ["Ga", 0.3333, 0.6667, 0.1053], ["Ga", 0.3333, 0.1667, 0.1053], ["Ga", 0.5, 0.5, 0.1053], ["Ga", 0.6667, 0.8333, 0.1053], ["Ga", 0.5, 0.0, 0.1053], ["Ga", 0.6667, 0.3333, 0.1053], ["Ga", 0.8333, 0.6667, 0.1053], ["Ga", 0.8333, 0.1667, 0.1053], ["N", 0.1667, 0.6667, 0.1183], ["N", 0.3333, 1.0, 0.1183], ["N", 0.1667, 0.1667, 0.1183], ["N", 0.3333, 0.5, 0.1183], ["N", 0.5, 0.8333, 0.1183], ["N", 0.5, 0.3333, 0.1183], ["N", 0.6667, 0.6667, 0.1183], ["N", 0.8333, 1.0, 0.1183], ["N", 0.6667, 0.1667, 0.1183], ["N", 0.8333, 0.5, 0.1183], ["N", 0.0, 0.8333, 0.1183], ["N", 1.0, 0.3333, 0.1183], ["Ga", 0.1667, 0.6667, 0.158], ["Ga", 0.3333, 1.0, 0.158], ["Ga", 0.1667, 0.1667, 0.158], ["Ga", 0.3333, 0.5, 0.158], ["Ga", 0.5, 0.8333, 0.158], ["Ga", 0.5, 0.3333, 0.158], ["Ga", 0.6667, 0.6667, 0.158], ["Ga", 0.8333, 1.0, 0.158], ["Ga", 0.6667, 0.1667, 0.158], ["Ga", 0.8333, 0.5, 0.158], ["Ga", 0.0, 0.8333, 0.158], ["Ga", 1.0, 0.3333, 0.158], ["N", 0.0, 0.5, 0.1709], ["N", 0.1667, 0.8333, 0.1709], ["N", 0.0, 0.0, 0.1709], ["N", 0.1667, 0.3333, 0.1709], ["N", 0.3333, 0.6667, 0.1709], ["N", 0.3333, 0.1667, 0.1709], ["N", 0.5, 0.5, 0.1709], ["N", 0.6667, 0.8333, 0.1709], ["N", 0.5, 0.0, 0.1709], ["N", 0.6667, 0.3333, 0.1709], ["N", 0.8333, 0.6667, 0.1709], ["N", 0.8333, 0.1667, 0.1709], ["Ga", 0.0, 0.5, 0.2106], ["Ga", 0.1667, 0.8333, 0.2106], ["Ga", 0.0, 0.0, 0.2106], ["Ga", 0.1667, 0.3333, 0.2106], ["Ga", 0.3333, 0.6667, 0.2106], ["Ga", 0.3333, 0.1667, 0.2106], ["Ga", 0.5, 0.5, 0.2106], ["Ga", 0.6667, 0.8333, 0.2106], ["Ga", 0.5, 0.0, 0.2106], ["Ga", 0.6667, 0.3333, 0.2106], ["Ga", 0.8333, 0.6667, 0.2106], ["Ga", 0.8333, 0.1667, 0.2106], ["N", 0.1667, 0.6667, 0.2236], ["N", 0.3333, 1.0, 0.2236], ["N", 0.1667, 0.1667, 0.2236], ["N", 0.3333, 0.5, 0.2236], ["N", 0.5, 0.8333, 0.2236], ["N", 0.5, 0.3333, 0.2236], ["N", 0.6667, 0.6667, 0.2236], ["N", 0.8333, 1.0, 0.2236], ["N", 0.6667, 0.1667, 0.2236], ["N", 0.8333, 0.5, 0.2236], ["N", 0.0, 0.8333, 0.2236], ["N", 1.0, 0.3333, 0.2236], ["H", 0.3333, 1.0, 0.2443], ["H", 0.1667, 0.1667, 0.2443], ["H", 0.3333, 0.5, 0.2443], ["H", 0.5, 0.8333, 0.2443], ["H", 0.6667, 0.6667, 0.2443], ["H", 0.6667, 0.1667, 0.2443], ["H", 0.8333, 0.5, 0.2443], ["H", 0.0, 0.8333, 0.2443], ["H", 1.0, 0.3333, 0.2443], ["Sr", 0.0412, 0.1579, 0.6386], ["Ti", 0.105, 0.6266, 0.6906], ["Ti", 0.3542, 0.4892, 0.7597], ["O", 0.6713, 0.2243, 0.7433], ["Sr", 0.5184, 0.1447, 0.8217], ["O", 0.682, 0.6073, 0.6751], ["Ti", 0.1997, 0.3835, 0.703], ["Sr", 0.5301, 0.1833, 0.9192], ["Sr", 0.7624, 0.0715, 0.7624], ["Ti", 0.9071, 0.8687, 0.7552], ["O", 0.921, 0.2545, 0.8515], ["O", 0.975, 0.1935, 0.7955], ["O", 0.333, 0.1689, 0.6082], ["O", 0.8487, 0.7641, 0.7224], ["O", 0.6258, 0.7393, 0.8356], ["O", 0.0573, 0.3199, 0.9073], ["Ti", 0.2782, 0.9959, 0.6251], ["O", 0.3032, 0.6215, 0.7669], ["O", 0.3934, 0.2411, 0.8437], ["O", 0.1157, 0.2551, 0.9647], ["O", 0.0876, 0.8275, 0.9135], ["O", 0.9118, 0.2097, 0.6045], ["O", 0.1653, 0.8379, 0.6047], ["O", 0.3188, 0.398, 0.7907], ["Ti", 0.7721, 0.9945, 0.6819], ["O", 0.6888, 0.0479, 0.8151], ["Sr", 0.4594, 0.479, 0.8321], ["O", 0.2299, 0.3379, 0.738], ["Ti", 0.2548, 0.146, 0.8667], ["O", 0.7765, 0.8413, 0.7831], ["O", 0.2663, 0.8529, 0.8121], ["O", 0.3699, 0.5163, 0.6939], ["O", 0.5047, 0.5261, 0.9591], ["Sr", 0.0379, 0.615, 0.626], ["Sr", 0.7879, 0.3042, 0.6982], ["O", 0.1732, 0.2372, 0.6836], ["Sr", 0.1358, 0.0736, 0.934], ["O", 0.3105, 0.5768, 0.8328], ["Sr", 0.4251, 0.6984, 0.6341], ["O", 0.1577, 0.9584, 0.8564], ["O", 0.6626, 0.8387, 0.9629], ["Sr", 0.9118, 0.8247, 0.88], ["O", 0.0427, 0.5961, 0.8381], ["Sr", 0.4171, 0.9828, 0.6808], ["O", 0.6049, 0.8716, 0.6666], ["O", 0.2628, 0.79, 0.8676], ["O", 0.9774, 0.0416, 0.7441], ["Sr", 0.2149, 0.7951, 0.7612], ["O", 0.8104, 0.691, 0.9633], ["O", 0.1276, 0.7593, 0.7142], ["Sr", 0.1537, 0.511, 0.8689], ["Sr", 0.4717, 0.3389, 0.7043], ["Sr", 0.5841, 0.7146, 0.7099], ["O", 0.3601, 0.0811, 0.7244], ["Sr", 0.5718, 0.8975, 0.8778], ["O", 0.2212, 0.9921, 0.659], ["Sr", 0.6835, 0.4529, 0.766], ["O", 0.2295, 0.6956, 0.6645], ["O", 0.2294, 0.5935, 0.6028], ["O", 0.1647, 0.6245, 0.9123], ["O", 0.4176, 0.9088, 0.9175], ["O", 0.9305, 0.7416, 0.8337], ["Sr", 0.5721, 0.3875, 0.6342], ["O", 0.6412, 0.8671, 0.6065], ["Sr", 0.1769, 0.1542, 0.7769], ["Sr", 0.6829, 0.1076, 0.6271], ["O", 0.353, 0.7106, 0.9641], ["O", 0.546, 0.7512, 0.9191], ["Sr", 0.4572, 0.7831, 0.8058], ["O", 0.6897, 0.3262, 0.9586], ["Ti", 0.2307, 0.8013, 0.9042], ["O", 0.3191, 0.1647, 0.9015], ["O", 0.709, 0.5755, 0.81], ["O", 0.5747, 0.1244, 0.8698], ["Ti", 0.4985, 0.8435, 0.945], ["O", 0.7795, 0.3545, 0.9016], ["O", 0.4741, 0.9609, 0.7674], ["O", 0.5582, 0.0161, 0.9632], ["O", 0.1439, 0.2254, 0.8633], ["O", 0.428, 0.9763, 0.6296], ["O", 0.9029, 0.5016, 0.7904], ["Ti", 0.8602, 0.5395, 0.8227], ["O", 0.9857, 0.9748, 0.608], ["Ti", 0.7805, 0.7731, 0.8182], ["O", 0.57, 0.2397, 0.6743], ["Ti", 0.7554, 0.2556, 0.8712], ["O", 0.9322, 0.5768, 0.6744], ["Sr", 0.8946, 0.5719, 0.9315], ["O", 0.7152, 0.9786, 0.7169], ["O", 0.7526, 0.3709, 0.8408], ["Sr", 0.8559, 0.2435, 0.9391], ["Ti", 0.9795, 0.1744, 0.8848], ["O", 0.6782, 0.3032, 0.6063], ["O", 0.8999, 0.945, 0.6712], ["O", 0.4623, 0.2199, 0.7773], ["O", 0.7305, 0.4758, 0.7171], ["Sr", 0.1119, 0.4581, 0.8024], ["Sr", 0.7839, 0.787, 0.6313], ["O", 0.8408, 0.6325, 0.6072], ["Ti", 0.8186, 0.6244, 0.6967], ["O", 0.7826, 0.1154, 0.8923], ["Sr", 0.2266, 0.4827, 0.9405], ["O", 0.8783, 0.9618, 0.8382], ["Ti", 0.1487, 0.7991, 0.8395], ["O", 0.5272, 0.5437, 0.747], ["O", 0.8358, 0.1639, 0.6667], ["O", 0.7292, 0.6496, 0.9122], ["O", 0.1733, 0.0001, 0.9777], ["O", 0.0587, 0.883, 0.7701], ["O", 0.072, 0.4508, 0.7029], ["Sr", 0.1005, 0.9926, 0.7008], ["O", 0.9605, 0.0265, 0.9034], ["Ti", 0.8678, 0.1112, 0.8249], ["Ti", 0.6549, 0.678, 0.9414], ["Ti", 0.4884, 0.1161, 0.752], ["O", 0.0114, 0.4753, 0.9617], ["O", 0.5029, 0.5366, 0.6095]]}, "definitions": "The barrier for holes is the channel's valence edge less the insulator's, and that for electrons is the insulator's conduction edge less the channel's. By our own rule, the glass's valence edge passes over one filled level for every 20 anions, which in oxides usually puts it 0.2 to 0.7 eV under the highest, and with nitrogen can put it further. Its conduction edge passes over up to as many empty levels that are spread over fewer than ten atoms.", "run_times": ["r²SCAN and HSE06 on the channel's crystal (4 atoms): 11 s on 16 vCPUs (Intel Xeon).", "melt, quench and vibrations of the glass with PET-MAD, 6 runs (103 atoms): 1,849 to 2,406 s each on 4 vCPUs (AMD EPYC).", "r²SCAN relaxation of the glass in the DFT code, 6 runs (103 atoms): 170 to 1,278 s each on 16 vCPUs (AMD EPYC, Intel Xeon).", "levels of the glass in the DFT code, once with HSE06 and twice with dielectric-dependent PBE0, 6 runs (103 atoms): 339 to 687 s each on 16 vCPUs (AMD EPYC, Intel Xeon).", "melt and quench of the insulator on the channel with PET-MAD, 10 runs (285 atoms): 785 to 4,150 s each on 16 vCPUs (AMD EPYC, Intel Xeon).", "r²SCAN relaxation of the stack in the DFT code, 10 runs (375 atoms): 524 to 1,068 s each on 16 vCPUs (AMD EPYC, Intel Xeon)."]}